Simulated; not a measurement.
{"formula": "TlSiF5", "space_group": "Imm2", "property": "refractive index and optical absorption", "method": {"name": "r²SCAN by independent particles, moved to HSE06's gap, without excitons, local fields, phonons or spin–orbit coupling", "program": "dft", "known_error": "In our tests on 54 crystals with direct gaps over 1.2 eV, it missed the refractive index measured below the gap by 3% on average, while Abbe numbers were about a quarter too high, and absorption near the edge was often only half the measured."}, "notes": ["If p, d or f levels of Tl form a band edge, spin–orbit coupling mixes them, which can shrink the spread between polarisations.", "The onsets share the error of HSE06's gap. In our tests on ten halides of Tl or Pb, HSE06 without spin–orbit coupling missed the measured gap by 0.3 eV on average, either way.", "In our tests on five halides of Tl or Pb, HSE06's gap with the coupling was 0.4 to 1.0 eV narrower than the measured one.", "Coordinates of k are in the reciprocal axes of the conventional cell.", "The remaining notes are on the crystal's structure and ground state.", "Without spin–orbit coupling, the gap in r²SCAN of a halide of Tl or Pb is typically about 10% too narrow.", "With spin–orbit coupling a gap in r²SCAN is usually too narrow, so it needn't be nearer the real one than the gap without."], "caution": "Some of these results are doubtful; see the notes after them.", "values": {"refractive_index_at_long_wavelengths": 1.47, "electronic_permittivity": 2.16, "refractive_index_at_589_nm": 1.48, "refractive_index_at_589_nm_by_polarisation": {"along a": 1.49, "along b": 1.48, "along c": 1.49}, "birefringence_at_long_wavelengths": 0.006, "birefringence_at_589_nm": 0.006, "abbe_number": 48, "onset_of_direct_absorption_at_1_per_μm_eV": 6.98, "onset_above_band_gap_eV": 0.44, "onset_of_direct_absorption_at_10_per_μm_eV": 7.1, "direct_absorption_at_589_nm_per_μm": 0, "efficiency_of_an_ideal_solar_cell_0.5_μm_thick_by_direct_absorption_percent": 0.0}, "structure": {"cell": {"a": 6.275, "b": 8.408, "c": 4.895}, "sites": [["Tl", "2a", 0, 0, 0], ["Si", "2b", 0, 0.5, 0.0177], ["F", "2b", 0, 0.5, 0.3475], ["F", "4c", 0.2329, 0, 0.5145], ["F", "4d", 0, 0.3306, 0.8613]], "relaxed_in": "r²SCAN", "starting_structure": "a calculated one from the Alexandria database"}, "ground_state": {"method": "r²SCAN", "program": "dft", "energy_above_hull_meV_per_atom": 38, "magnetic_order": "none"}, "notes_on_the_results": {"notes": ["Every transition is moved up by 0.72 eV, which makes the least direct gap 6.98 eV, as in HSE06. The band gap in HSE06 is 6.53 eV, and without phonons nothing is absorbed between the two.", "The transition across r²SCAN's least direct gap, at the zone-boundary point k = (0.5, 0.5, 0), is allowed: its Kane energy 2|p|²/m is 3.34 eV, as a mean over polarisations (7.3 along a, 2.8 along b and 0.00 along c).", "Some polarisation reaches 1 per μm at 6.98 eV, and at 7.12 eV all of them do, a spread of 0.15 eV. By axis, it is first reached at 6.98 eV along a, 6.98 eV along b and 7.12 eV along c.", "Up to 14 eV, the mean ε₂, smoothed by 0.1 eV, has peaks of 2.6 at 7.6 eV and 3.4 at 8.4 eV.", "Spin–orbit coupling, which is left out, narrows the least direct gap by 0.25 eV, and may move the onsets by as much."]}, "run_times": {"this_property": ["HSE06 single point with band energies (7 atoms, 45 k-points, bands at 4 k-points): 9 s on 16 vCPUs (Intel Xeon).", "r²SCAN single point with independent-particle optics (7 atoms, 144 k-points, 72-point k-mesh for the optics, 54 bands, k·p interpolation between the k-points): 28 s on 4 vCPUs (Intel Xeon).", "r²SCAN single point with independent-particle optics (7 atoms, 144 k-points, 1 k-point for the optics, 18 empty bands): 12 s on 4 vCPUs (Intel Xeon).", "Together these used 5.1 vCPU-minutes."]}}